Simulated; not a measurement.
{"formula": "Sr6CdSn(BO3)6", "space_group": "R-3", "property": "Mössbauer parameters", "of": {"nucleus": "119Sn"}, "method": {"name": "r²SCAN", "program": "dft", "known_error": "In our tests its isomer shifts missed 27 measured ones by 0.12 mm/s on average, and its splittings were typically a quarter off, and too large for tin(II)."}, "notes": ["The parameters are for atoms at rest. Velocities are for the γ ray of 23.87 keV. The splitting has the sign of eQVzz, for the excited level's tabulated quadrupole moment Q of −132 mb (Stone, IAEA, INDC(NDS)-0833, 2021).", "The isomer shift is against CaSnO₃ or SnO₂, from the density at the nucleus by a straight line that is fitted to the measured shifts of 27 sites. How well it ranks similar crystals hasn't been tested.", "Spin–orbit coupling is left out, which can move the gradients at and beside Sn. In our tests it moved some heavy elements' by next to nothing, and Bi's in Bi₂Se₃ by over half.", "The remaining notes are on the crystal's structure and ground state.", "The gap in r²SCAN is typically 20 to 30% too narrow, by our tests."], "structure": {"cell": {"a": 12.254, "c": 9.199}, "sites": [["Sr", "18f", 0.0324, 0.4661, 0.3078], ["Cd", "3a", 0, 0, 0], ["Sn", "3b", 0, 0, 0.5], ["B", "18f", 0.0573, 0.1916, 0.2392], ["O", "18f", 0.0105, 0.264, 0.1868], ["O", "18f", 0.0285, 0.8677, 0.1591], ["O", "18f", 0.0371, 0.1591, 0.3874]], "relaxed_in": "r²SCAN", "starting_structure": "a calculated one from the Materials Cloud three-dimensional crystals database, as copied in the data set Massive Atomic Diversity"}, "values": {"sites": {"Sn": {"isomer_shift_mm_per_s": 0.03, "quadrupole_splitting_mm_per_s": -0.2, "Vzz_1e21_V_per_m2": 2.39, "asymmetry": 0, "Vzz_axis": "along c"}}}, "ground_state": {"method": "r²SCAN", "program": "dft", "energy_above_hull_meV_per_atom": 0, "magnetic_order": "none"}, "notes_on_the_results": {"notes": ["By Löwdin's projections, Sn's valence shell holds 0.76 s and 1.44 p electrons, of which the p orbital along the axis of Vzz holds 0.46 electrons, and the two across it 0.49 each on average. These counts move charge from anions to cations, so they compare only between sites with like neighbours, and to about 0.03 electron. In our tests an imbalance of under 0.2 electron followed the gradient poorly. In a few test crystals an s electron was worth about +3.6 mm/s of shift, and a p electron −0.4."]}, "run_times": {"this_property": ["r²SCAN single point with electric field gradients (32 atoms, 100 k-points): 9 s on 16 vCPUs (AMD EPYC).", "r²SCAN single point (32 atoms, 100 k-points): 13 s on 16 vCPUs (AMD EPYC).", "Together these used 5.9 vCPU-minutes."]}}